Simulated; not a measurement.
{"formula": "Ba9Y2Si6O24", "space_group": "R-3", "property": "phonon spectrum", "method": {"name": "harmonic phonons by finite displacements in r²SCAN", "program": "Our DFT code for the forces and phonopy 4.13 for the interpolation, with our own scripts for the force constants and sums", "known_error": "In our tests of r²SCAN, 11 of 136 crystals with a measured structure had an imaginary mode, and in 7 crystals whose lowest mode was at 20i to 73i cm⁻¹, VASP's lay within 9 cm⁻¹ of it."}, "notes": ["The force constants are from frozen waves at 4 distinct wavevectors, on a superlattice that is at least 18 Å across.", "The LO–TO splitting is from Born charges and ε∞ found by perturbation theory in our DFT code with r²SCAN.", "The optical frequencies at Γ are without the shift of the longitudinal modes.", "The zone's boundary is listed only where a wave doubles the cell.", "The dispersion's lines are in the reciprocal axes of the conventional cell, and run from Γ up to the wave that doubles the primitive cell. A point with * is interpolated, which is least sure for the lowest branches, and can make a real mode imaginary. At ζ = 0 the longitudinal modes have their shift for that direction. Only the lowest and the highest modes are listed, and … stands for the rest.", "A negative frequency is an imaginary one.", "Wavevectors q are in the reciprocal axes of the conventional cell.", "The remaining notes are on the crystal's structure and ground state.", "The gap in r²SCAN is typically 20 to 30% too narrow, by our tests."], "caution": "Some of these results are doubtful; see the notes after them.", "values": {"has_imaginary_modes": true, "most_imaginary_frequency_cm-1": -22, "most_imaginary_at": "q = (0, 0, 3/2)", "highest_frequency_cm-1": 1061, "optical_frequencies_at_gamma_cm-1": [28, 28, 51, 51, 66, 73, 75, 75, 76, 76, 85, 88, 88, 90, 90, 90, 100, 105, 108, 108, 108, 108, 115, 116, 116, 118, 121, 124, 124, 128, 132, 133, 133, 138, 138, 145, 154, 154, 154, 154, 158, 158, 166, 167, 176, 178, 178, 193, 193, 196, 196, 202, 203, 203, 220, 220, 225, 225, 236, 244, 247, 247, 248, 258, 258, 259, 328, 328, 345, 348, 354, 354, 378, 378, 380, 380, 380, 387, 469, 469, 475, 479, 487, 487, 494, 497, 497, 498, 498, 527, 531, 536, 536, 541, 541, 541, 832, 832, 835, 835, 846, 849, 851, 851, 856, 856, 870, 870, 871, 874, 874, 882, 939, 953, 983, 983, 990, 991, 991, 1000], "highest_longitudinal_frequency_at_gamma_cm-1": 1060, "frequencies_at_zone_boundary_cm-1": {"q = (0, 0, 3/2)": [-22, -22, 51, 51, 54, 54, 60, 62, 65, 65, 72, 72, 78, 85, 91, 91, 91, 91, 92, 98, 98, 99, 106, 106, 109, 109, 110, 114, 115, 119, 121, 121, 124, 134, 134, 140, 141, 141, 143, 151, 151, 152, 165, 166, 166, 167, 174, 174, 179, 188, 188, 192, 194, 194, 201, 206, 206, 218, 218, 230, 230, 233, 247, 247, 252, 254, 254, 287, 295, 334, 334, 337, 344, 344, 354, 374, 374, 380, 381, 381, 393, 471, 479, 479, 480, 480, 483, 499, 499, 500, 504, 504, 526, 534, 540, 540, 540, 541, 541, 832, 832, 834, 834, 844, 853, 853, 856, 856, 863, 870, 870, 871, 874, 874, 891, 944, 963, 982, 982, 982, 982, 990, 1061], "q = (0, 1/2, 1)": [12, 31, 49, 52, 55, 59, 62, 63, 67, 70, 72, 73, 78, 81, 85, 87, 91, 96, 97, 100, 100, 102, 105, 106, 108, 111, 111, 113, 120, 122, 123, 126, 127, 129, 135, 136, 137, 140, 144, 149, 152, 152, 152, 157, 159, 161, 170, 175, 181, 184, 189, 191, 192, 200, 206, 208, 215, 224, 225, 228, 234, 245, 248, 249, 251, 254, 261, 271, 284, 327, 330, 342, 349, 351, 351, 365, 371, 386, 386, 388, 396, 469, 474, 477, 482, 484, 488, 495, 498, 503, 508, 509, 511, 528, 530, 537, 542, 549, 550, 832, 833, 840, 840, 843, 846, 855, 855, 859, 860, 867, 867, 871, 874, 890, 890, 938, 962, 981, 981, 985, 985, 1014, 1026], "q = (1/2, 0, 1/2)": [28, 34, 45, 51, 52, 57, 59, 64, 67, 70, 73, 76, 81, 82, 82, 88, 90, 97, 97, 98, 100, 100, 103, 104, 108, 111, 113, 117, 119, 124, 125, 127, 128, 134, 136, 138, 138, 139, 140, 143, 144, 156, 157, 160, 162, 167, 171, 173, 174, 178, 183, 193, 194, 206, 207, 212, 212, 217, 226, 228, 235, 238, 239, 248, 249, 255, 259, 286, 287, 330, 330, 335, 346, 351, 359, 366, 374, 379, 386, 390, 402, 469, 473, 475, 479, 488, 489, 495, 496, 498, 503, 513, 518, 527, 528, 537, 543, 544, 551, 832, 834, 839, 842, 848, 849, 850, 854, 859, 859, 868, 869, 869, 873, 888, 900, 944, 953, 982, 982, 992, 996, 1001, 1012]}, "dispersion_cm-1": {"(ζ, 0, 0)": {"ζ = 0": [0, 0, 0, 28, 36, 51, 51, 66, 73, 75, 75, 76, 79, 85, 88, 88, 90, 90, 94, 100, "…", 983, 983, 990, 991, 1000, 1000], "ζ = 3/4*": [11, 19, 47, 50, 52, 56, 58, 63, 67, 69, 72, 77, 78, 81, 87, "…", 983, 986, 991, 992, 1045], "ζ = 1*": [-15, -15, 43, 43, 54, 54, 57, 64, 64, 70, 72, 76, 76, 84, 87, 87, 90, 91, 91, 96, 100, 100, 107, "…", 963, 980, 980, 988, 988, 990, 1060], "ζ = 3/2": [12, 31, 49, 52, 55, 59, 62, 63, 67, 70, 72, 73, 78, 81, 85, "…", 981, 981, 985, 985, 1014, 1026]}, "(ζ, ζ, 0)": {"ζ = 0": [0, 0, 0, 28, 36, 51, 51, 66, 73, 75, 75, 76, 79, 85, 88, 88, 90, 90, 94, 100, "…", 983, 983, 990, 991, 1000, 1000], "ζ = 1/3*": [26, 31, 47, 50, 54, 57, 60, 66, 67, 68, 72, 76, 78, 81, 85, "…", 984, 986, 990, 1008, 1018], "ζ = 1/2": [12, 31, 49, 52, 55, 59, 62, 63, 67, 70, 72, 73, 78, 81, 85, "…", 981, 981, 985, 985, 1014, 1026]}, "(0, 0, ζ)": {"ζ = 0": [0, 0, 0, 28, 28, 51, 51, 66, 73, 75, 75, 76, 76, 85, 88, 88, 90, 90, 90, 100, 105, 108, 108, 108, 108, 115, "…", 956, 983, 983, 990, 991, 991, 1060], "ζ = 3/4*": [7, 7, 35, 35, 53, 53, 54, 62, 66, 66, 74, 79, 79, 81, 85, 85, 90, 91, 91, 97, 103, 103, 106, "…", 940, 961, 980, 980, 990, 990, 990, 1060], "ζ = 3/2": [-22, -22, 51, 51, 54, 54, 60, 62, 65, 65, 72, 72, 78, 85, 91, 91, 91, 91, 92, 98, 98, 99, 106, 106, "…", 963, 982, 982, 983, 983, 990, 1061]}}, "density_of_states": {"bin_width_cm-1": 100, "percent_of_modes": [16, 27, 12, 10, 7, 8, 0, 0, 13, 6, 1], "percent_imaginary": 0.1}, "mean_frequency_cm-1": null, "zero_point_energy_meV_per_atom": null, "vibrational_entropy_J_per_K_mol_atoms": null, "isochoric_heat_capacity_J_per_K_mol_atoms": null}, "structure": {"cell": {"a": 10.039, "c": 22.222}, "sites": [["Ba", "3a", 0, 0, 0], ["Ba", "6c", 0, 0, 0.3374], ["Ba", "18f", 0.0034, 0.3061, 0.5575], ["Y", "6c", 0, 0, 0.1642], ["Si", "18f", 0.0049, 0.3531, 0.4067], ["O", "18f", 0.0032, 0.1952, 0.4254], ["O", "18f", 0.0073, 0.1823, 0.7778], ["O", "18f", 0.0069, 0.8275, 0.8987], ["O", "18f", 0.0253, 0.3974, 0.3366]], "relaxed_in": "r²SCAN", "starting_structure": "a calculated one from the Materials Project"}, "ground_state": {"method": "r²SCAN", "program": "our DFT code", "energy_above_hull_meV_per_atom": 5, "magnetic_order": "none"}, "notes_on_the_results": {"notes": ["There are imaginary modes at 1 of the 4 wavevectors that were calculated. The lowest calculated mode is 22i cm⁻¹ at q = (0, 0, 3/2). It has 72% of its kinetic energy on Ba and 27% on O, and moves the atoms mostly perpendicular to c. Ba moves furthest. So the crystal would probably distort at 0 K, unless zero-point motion prevents it. Heat can make such a structure stable, which harmonic phonons can't show.", "The sums over the modes don't count as values, since they need every mode to be real. With every imaginary mode, which is 0.1% of all, taken as a real one of the same size, the sums over the zone give a mean frequency of 365 cm⁻¹, a zero-point energy of 67.9 meV per atom, and at 298 K an entropy of 24.3 and a heat capacity of 18.8 J/(K·mol of atoms). The lowest gap in the spectrum runs from 402 to 468 cm⁻¹."]}, "run_times": {"this_property": ["Our DFT code, r²SCAN single point, 190 runs: from 13 s (41 atoms, 32 k-points) to 61 s (82 atoms, 16 k-points) on 16 vCPUs (AMD EPYC), summing to 2.0 h.", "Our DFT code, r²SCAN DFPT permittivity and Born charges with their ground state (41 atoms, 16 k-points, further k-points of its own for the field's response): 19 s on 16 vCPUs (AMD EPYC).", "phonopy, phonon spectrum and thermal properties from given force constants (41 atoms): 14 s on 4 vCPUs (AMD EPYC).", "phonopy, phonon density of states from given force constants (41 atoms): 5 s on 4 vCPUs (AMD EPYC).", "phonopy, phonon dispersion from given force constants (41 atoms): 3 s on 4 vCPUs (AMD EPYC).", "Together these used 32 vCPU-hours."]}}